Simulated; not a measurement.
{"what": "the Cl 2p, Si 2p and O 1s XPS lines at a defect", "defect": "a dangling bond on Si, backed by two N and one O", "passivant": "Cl", "place": "4.1 Å into the amorphous Si₄O₅N₂ from interface 1, Si(001) under Si₄O₅N₂", "stack": "Si₄O₅N₂ on Si(001)", "series": ["XPS lines: one dangling bond's passivants (at H148, a dangling bond on Si, backed by two N and one O) in a stack of Si₄O₅N₂ on Si(001), by the passivant", "XPS lines: Cl on the dangling bonds in a stack of Si₄O₅N₂ on Si(001)"], "model": "The clean cell has 236 atoms and is 11.5 × 11.5 Å in the plane. It repeats 18 Å of Si and 11 Å of amorphous Si₄O₅N₂, with no vacuum. In the plane the Si has r²SCAN's lattice constant (a = 5.444 Å). The film is one small, fully bonded network of about 2.4 g/cm³, which stands in for the glass. The channel's atoms with one, two and three bonds to O or N number 4, 4 and 1 at interface 1, and 4, 5 and 3 at interface 2. The cell is one of 48 networks that were annealed by switching bonds under a model of springs, with six H atoms on chosen sorts of site. The learned potential PET-MAD relaxed the lowest, and r²SCAN chose among eight for a low energy, a clean gap, a small field in the channel and a usual density. The cell was aged until 47 anneals and pushes with PET-MAD proposed nothing that r²SCAN put 0.01 eV lower. r²SCAN then relaxed its atoms and its period. A real interface has many local structures, and this is only one.", "method": "XPS binding energies by ΔSCF in VASP 6.6.1, with plane waves to 420 eV and PAW potentials, in the screened hybrid HSE06, the meta-GGA r²SCAN and the GGA PBEsol, each self-consistent. A binding energy is the total energy with one core electron taken from one atom, less the ground state's, with the atoms held. The valence electrons relax about the hole. The hole is spherical and has no spin, and the other core electrons are frozen, so there are no multiplets, spin–orbit splittings, satellites or widths. The structures were relaxed beforehand in our DFT code's HSE06. The runs have the one k-point (¼, ¼, ¼). The electron leaves the cell, and the hole's periodic images are removed by this study's own solution of Komsa and Pasquarello's model, with the layers' calculated optical permittivities. That leaves a lone hole at its nearest interface, with the thick layer on each side going on for ever, and with any layer of under 8.5 Å between them as it is. No layer has free carriers. The defect has the lowest form that a search found near its site, from starts that were built by rule or proposed by learned potentials. It's named as it was built, and its bonds show what it became. Only a few of the added and near atoms have a hole. Most near ones were picked for a bond to an added atom or for the largest change of their potential in our DFT code, so they aren't typical. Each charge has the spin that a search for lower electronic states found in our DFT code, and keeps it with the hole. Of the charges that stayed at the defect, those given are up to three that HSE06 has lowest as the Fermi level crosses the gap of Si, with the one at its top, and the neutral one of a bare O vacancy. None under −4 was tried, and those over +4 only for some impurities and added protons. The defect's own images are removed by that model too, with static permittivities, and its cell is lined up with the clean stack at the far atoms. The PAW files are Cl_GW, H, N, O and Si_GW. VASP's warning from BRMIX comes once, as a charged cell's run starts from neutral atoms' densities, and is harmless there. Where mixing didn't settle, a run went on by direct minimisation, and any error from FEXCP is that first try's.", "known_errors": "Against measurements, this study's HSE06 values (r²SCAN's at metals) were off on average by 0.32 eV (28.4%) in 55 shifts of atoms at interfaces or defects (with the right sign in 50 of the 51 of 0.3 eV or more), 0.33 eV (12.1%) in 16 shifts between layers (with the right sign in 16 of the 16 of 0.3 eV or more) and 0.42 eV (42% of a typical shift of 1 eV) in 38 lines counted from another element's or from a metal's Fermi level. Our marks are 25% with nine right signs in ten for each of the first two groups, and 0.5 eV for the third. By those, the first misses. Without GeO₂'s values, whose miss led us to change Ge's PAW file, the first group was 0.29 eV (26.6%) off, and the first misses. 49 more measured values have no calculated one. A measured peak's assignment to a bonding is itself often inferred, and some were measured on another shell, as Ga's and Ge's 3d. Of the shifts in the first two groups, Si's 36 were 0.20 eV (10.8%) off; O's 12 were 0.50 eV (32.1%) off. As a test of the frozen core, HSE06's shifts between gas molecules were set against all-electron ΔSCF in PySCF: Cl 2p was, on average over 2 shifts, 0.04 eV (4%) too large; Si 2p was, on average over 5 shifts, 0.26 eV (12%) too large; O 1s was, on average over 15 shifts, 0.02 eV (1%) off. In r²SCAN, a cell of twice the area moved six shifts in three clean stacks by up to 0.04 eV (4% of a shift of 1 eV), and a 4 × 4 mesh of k-points by up to 0.01. A shift between two layers includes this model's interface dipole. Its error can only be judged from the band offsets, which have the functional's own error too. Over this study's defects the size checks average 0.02, 0.03 and 0.07 eV at charges 0, ±1 and ±2 (about 9, 3 and 6% of the initial-state changes), though far-reaching forms have none. At ±3 and ±4, where few have one, the correction for the defect's images averages 0.4 eV (25%). No higher charge has one, so those are the least sure. ", "conventions": "A shift is positive where the binding energy is higher, and counts from a layer's mean line in the clean stack: Si 2p from that of the Si and O 1s from that of the amorphous Si₄O₅N₂. A mean line is that of the layer's regular inner atoms, with their mean initial state and the mean screening of up to three of them. A shift's initial-state part is that of the core's Kohn–Sham level in the ground state, and its final-state part is the rest, which comes from how the hole is screened. Each binding energy is calculated as a difference from the same line in a gas, and put on an absolute scale by the measured Cl 2p₃/₂ at 207.22 eV in HCl (as given in Jolly, Lawrence Berkeley Laboratory report LBL-2565, 1974, on an old scale that is probably about 0.2 eV low), Si 2p at 107.3 eV in SiH₄ (as given in Ozaki, arXiv:1607.05544, 2016) and O 1s at 539.9 eV in H₂O (as given in Huang, J. Chem. Theory Comput., 20, 7990, 2024). A shift uses no measured value. The valence edge of Si is its bulk's, at the layer's middle in the clean stack, in each functional's own bands, and a crystal's includes spin–orbit coupling. Its distance from this cell's last filled level is our DFT code's, with r²SCAN's for PBEsol. A measurement from the Fermi level is higher by that level's height over the edge. An IAO charge is an atom's charge in our DFT code's intrinsic atomic orbitals, in HSE06, without the hole. Atoms keep their numbers in the clean stack. A depth counts from the plane that divides two layers, which an interface's own atoms can lie on either side of. Both interfaces are Si(001) under Si₄O₅N₂. Added atoms follow the last. A change is an atom's binding energy with the defect, less its own in the clean stack. Places in Å count from the defect's centre, with z across the layers.", "mean_lines_of_the_clean_stack": [{"line": "Si 2p", "layer": "Si", "inner_atoms": 81, "of_which_a_hole_counts_in_the_mean": 1, "shift_eV": "the zero", "Si 2p binding energy from the valence edge of Si, eV": {"HSE06": 99.16, "r²SCAN": 99.3, "PBEsol": 99.62}, "standard_deviation_of_their_initial_state_shifts_in_PBEsol_eV": 0.12, "slope_of_the_layer's_initial_state_shifts_along_z_in_PBEsol_eV_per_nm": 0.03, "part of the line that is screening by the other layers, in the continuum model, eV": 0.02}, {"line": "Si 2p", "layer": "amorphous Si₄O₅N₂", "inner_atoms": 14, "of_which_a_hole_counts_in_the_mean": 3, "shift_eV": {"HSE06": 3.64, "r²SCAN": 3.76, "PBEsol": 3.39}, "Si 2p binding energy from the valence edge of Si, eV": {"HSE06": 102.8, "r²SCAN": 103.06, "PBEsol": 103.01}, "standard_deviation_of_their_initial_state_shifts_in_PBEsol_eV": 0.24, "slope_of_the_layer's_initial_state_shifts_along_z_in_PBEsol_eV_per_nm": -0.26, "part of the line that is screening by the other layers, in the continuum model, eV": -0.2}, {"line": "O 1s", "layer": "amorphous Si₄O₅N₂", "inner_atoms": 17, "of_which_a_hole_counts_in_the_mean": 3, "shift_eV": "the zero", "O 1s binding energy from the valence edge of Si, eV": {"HSE06": 532.01, "r²SCAN": 532.35, "PBEsol": 532.5}, "standard_deviation_of_their_initial_state_shifts_in_PBEsol_eV": 0.14, "slope_of_the_layer's_initial_state_shifts_along_z_in_PBEsol_eV_per_nm": -0.26, "part of the line that is screening by the other layers, in the continuum model, eV": -0.19}], "the_same_atoms_in_the_clean_stack": [{"atom": "Si147", "place": "4.1 Å into the amorphous Si₄O₅N₂ from interface 1", "bonds_angstrom": {"H148": 1.465, "O186": 1.631, "N140": 1.717, "N132": 1.801}, "iao_charge": 1.41, "Si 2p shift, eV": {"HSE06": 2.88, "r²SCAN": 2.97, "PBEsol": 2.64}, "parts_of_PBEsol's_shift_eV": {"initial_state": 1.01, "final_state": 1.63}}, {"atom": "O186", "place": "5.2 Å into the amorphous Si₄O₅N₂ from interface 2", "bonds_angstrom": {"Si147": 1.631, "Si183": 1.659}, "bond_angles_degrees": [125], "iao_charge": -0.9, "O 1s shift, eV": {"HSE06": 0.24, "r²SCAN": 0.23, "PBEsol": 0.21}, "parts_of_PBEsol's_shift_eV": {"initial_state": 0.34, "final_state": -0.13}}], "with_the_defect": [{"charge": "0", "net_spin_moment_mu_B": 0, "Fermi levels at which our DFT code's HSE06 has it lowest of the charges that stayed at the defect, in eV over the valence edge of Si where that layer comes nearest, in a gap of 1.13 eV": [0.0, 1.13], "place": "4.2 Å into the amorphous Si₄O₅N₂ from interface 1", "new_bonds_angstrom": {"Si147–Cl237": 2.07}, "atoms_with_a_hole": [{"atom": "Cl237", "which": "added", "place": "4.3 Å into the amorphous Si₄O₅N₂ from interface 1", "bonds_angstrom": {"Si147": 2.073}, "iao_charge": -0.3, "Cl 2p₃/₂ binding energy from the valence edge of Si, eV": {"HSE06": 198.88, "r²SCAN": 199.17, "PBEsol": 199.3}}, {"atom": "Si147", "which": "bonded to the added Cl", "place": "4.1 Å into the amorphous Si₄O₅N₂ from interface 1", "bonds_angstrom": {"O186": 1.617, "N140": 1.699, "N132": 1.779, "Cl237": 2.073}, "iao_charge": 1.52, "Si 2p shift, eV": {"HSE06": 3.77, "r²SCAN": 3.83, "PBEsol": 3.44}, "parts_of_PBEsol's_shift_eV": {"initial_state": 1.91, "final_state": 1.53}, "change_eV": {"HSE06": 0.88, "r²SCAN": 0.86, "PBEsol": 0.81}, "parts_of_PBEsol's_change_eV": {"initial_state": 0.89, "final_state": -0.08}}, {"atom": "O186", "which": "2.1 Å from the defect's centre", "place": "5.3 Å into the amorphous Si₄O₅N₂ from interface 2", "bonds_angstrom": {"Si147": 1.617, "Si183": 1.675}, "bond_angles_degrees": [129], "iao_charge": -0.9, "O 1s shift, eV": {"HSE06": 0.52, "r²SCAN": 0.5, "PBEsol": 0.46}, "parts_of_PBEsol's_shift_eV": {"initial_state": 0.62, "final_state": -0.16}, "change_eV": {"HSE06": 0.27, "r²SCAN": 0.27, "PBEsol": 0.25}, "parts_of_PBEsol's_change_eV": {"initial_state": 0.28, "final_state": -0.03}}], "near_atoms_angstrom": {"Si147": [0.35, 0.97, -0.07], "Cl237": [-0.35, -0.97, 0.07], "O186": [0.19, 1.46, 1.46], "N140": [1.81, 0.7, -0.89], "N132": [-0.22, 1.86, -1.51], "Si163": [0.9, 0.78, -2.41], "N139": [-0.06, -0.62, -2.72], "O209": [-1.36, -0.48, 2.49], "Si183": [-0.16, 0.54, 2.82], "O215": [1.8, -2.36, -1.46], "Si118": [-1.81, -0.6, -2.83], "O198": [1.18, -0.25, 3.29], "Si160": [0.79, -2.14, -2.7], "Si155": [-2.76, -1.18, 2.05], "O212": [-3.18, -1.74, 0.55], "Si167": [3.48, 0.65, -0.99], "Si180": [-1.74, 2.47, -2.09], "N129": [-2.45, -2.1, -2.1], "O223": [-0.23, -3.4, -2.64]}, "PBEsol's initial-state changes of the near atoms' lines, with no hole, eV": {"Si147 2p": 0.89, "O186 1s": 0.28, "N140 1s": 0.09, "N132 1s": 0.25, "Si163 2p": 0.16, "N139 1s": -0.02, "O209 1s": -0.27, "Si183 2p": -0.01, "O215 1s": -0.04, "Si118 2p": 0.05, "O198 1s": 0.03, "Si160 2p": 0.04, "Si155 2p": -0.03, "O212 1s": -0.08, "Si167 2p": -0.03, "Si180 2p": 0.15, "N129 1s": 0.04, "O223 1s": 0.03}}], "agreement_of_the_functionals_on_the_changes": {"margin": 0.1, "all methods": {"on_each_atom's_sign": {"agree": 2, "disagree": 0}, "on_each_pair's_order": {"agree": 1, "disagree": 0}}, "r²SCAN against HSE06": {"on_each_atom's_sign": {"agree": 2, "disagree": 0}, "on_each_pair's_order": {"agree": 1, "disagree": 0}, "mean_difference": -0.01, "mean_absolute_difference_as_percent_of_the_mean_size": 1.7, "mean_absolute_difference_in_changes_between_atoms_as_percent_of_their_mean_size": 3.3}, "PBEsol against HSE06": {"on_each_atom's_sign": {"agree": 2, "disagree": 0}, "on_each_pair's_order": {"agree": 1, "disagree": 0}, "mean_difference": -0.045, "mean_absolute_difference_as_percent_of_the_mean_size": 7.8, "mean_absolute_difference_in_changes_between_atoms_as_percent_of_their_mean_size": 8.2}}, "median minutes for one hole on 32 CPUs, with each functional starting from the last one's orbitals": {"PBEsol": 3.1, "r²SCAN": 3.6, "HSE06": 15.8}, "run_times": ["single points of the ground state in VASP, in PBEsol, then r²SCAN, then HSE06, 2 runs (236 atoms): 1,782 to 3,463 s each on 32 vCPUs (AMD EPYC, Intel Xeon).", "single points with a core hole in VASP, in PBEsol, then r²SCAN, then HSE06, 12 runs (236 atoms): 923 to 1,903 s each on 32 vCPUs (AMD EPYC, Intel Xeon)."]}